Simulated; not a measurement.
{"formula": "SiO2", "space_group": "C2/c", "property": "effective masses", "method": {"name": "r²SCAN without spin–orbit coupling or phonons, as the bare bands' conductivity masses, averaged over each edge's carriers at 300 K", "program": "The DFT code and BoltzTraP2 26.3.1"}, "notes": ["A carrier's mass is the harmonic mean over directions.", "The distance to the next band is the least at one k-point, among the states within 0.1 eV of the edge.", "Coordinates of k are in the reciprocal axes of the conventional cell.", "The remaining notes are on the crystal's structure and ground state.", "The gap in r²SCAN is typically 20 to 30% too narrow, by our tests."], "caution": "Some of these results are doubtful; see the notes after them.", "values": {"electron_mass_mₑ": 0.51, "electron_masses_by_direction_mₑ": {"at 8° from the normal to the bc plane": 0.5, "at 8° from c": 0.51, "along b": 0.51}, "electron_density_of_states_mass_mₑ": 0.5, "effective_density_of_conduction_states_at_300_K_per_cm3": 8.9e+18, "conduction_bottom_at": "Γ", "distance_to_the_next_conduction_band_eV": 2.88, "hole_mass_mₑ": 5.6, "hole_masses_by_direction_mₑ": {"at 25° from the normal to the ab plane": 3.3, "at 25° from a": 8.2, "along b": 8.9}, "hole_density_of_states_mass_mₑ": 8.4, "effective_density_of_valence_states_at_300_K_per_cm3": 6.1e+20, "valence_top_at": "near k = (1, 0.37, 0)", "distance_to_the_next_valence_band_eV": 0.0}, "measured": ["Measured on SiO2 (amorphous): electron mass 0.5 m_e (film, tunnelling effective mass, thermally grown thin oxide, Fowler-Nordheim tunnelling)."], "structure": {"cell": {"a": 13.793, "b": 4.868, "c": 8.713, "beta": 128.86}, "sites": [["Si", "4e", 0, 0.0315, 0.25], ["Si", "8f", 0.1666, 0.2519, 0.1536], ["O", "8f", 0.0642, 0.2247, 0.1861], ["O", "8f", 0.1056, 0.161, 0.9317], ["O", "8f", 0.212, 0.4331, 0.6869]], "relaxed_in": "r²SCAN", "starting_structure": "a measured one from the Crystallography Open Database"}, "ground_state": {"method": "r²SCAN", "program": "dft", "energy_above_hull_meV_per_atom": 0, "magnetic_order": "none"}, "notes_on_the_results": {"notes": ["A check of the slopes at some points suggests that the interpolation makes the holes about 10% too heavy."], "on_the_method": {"known_error": "We have no test on bands as narrow as its holes', whose masses depend strongly on the functional, and whose real carriers often hop as small polarons, while in our tests the electrons' masses of 12 semiconductors were 8% off HSE06's."}}, "run_times": {"this_property": ["r²SCAN single point with band energies, 5 runs (18 atoms, 45 k-points): from 6 s (bands at 69 k-points) to 21 s (bands at 320 k-points) on 16 vCPUs (AMD EPYC), summing to 73 s.", "r²SCAN single point with band energies (18 atoms, 45 k-points, bands at 1 k-point): 7 s on 4 vCPUs (Intel Xeon).", "BoltzTraP2, band interpolation and Boltzmann transport (18 atoms, 6 bands, 597 irreducible k-points): 7 s on 4 vCPUs (AMD EPYC).", "Together these used 20 vCPU-minutes."]}}